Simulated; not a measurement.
{"formula": "AgInTeS", "space_group": "Cc", "property": "point defect", "of": {"defect": "Ag on In's site"}, "method": {"name": "r²SCAN+rVV10 supercell at one k-point, searched from several starting structures in PBEsol, corrected for its size, and set against HSE06's band edges", "program": "VASP 6.6.1, with our DFT code for the band edges and the permittivity, and pydefect 0.10.1 for the correction"}, "notes": ["Charges from +2 to −4 were calculated, in a supercell of 48 atoms whose images lie 11.4 Å apart. There, at one mean-value k-point, away from Γ, VASP relaxed 21 defect structures with PBEsol, and then, with r²SCAN+rVV10, the best at each charge that the defect held. A relaxation stops, often at its first step in the second functional, once it is predicted to gain under 4 meV more in the first or 8 meV in the second, and that gain is counted. One that runs out of steps may have up to 50 meV left. The size correction (after Kumagai and Oba) uses a static permittivity of 10.8 to 12.1 by axis.", "The remaining notes are on the crystal's structure and ground state.", "r²SCAN+rVV10 puts Cu's and Ag's filled d levels too high, so such a compound's gap is typically 0.6 to 1.1 eV too narrow, and can close."], "caution": "Some of these results are doubtful; see the notes after them.", "structure": {"cell": {"a": 8.691, "b": 8.729, "c": 7.32, "beta": 124.99}, "sites": [["Ag", "4a", 0, 0.1568, 0], ["In", "4a", 0.0345, 0.3861, 0.5001], ["Te", "4a", 0.1433, 0.1172, 0.7469], ["S", "4a", 0.1464, 0.3856, 0.2531]], "relaxed_in": "r²SCAN+rVV10", "starting_structure": "a calculated one from the Open Quantum Materials Database"}, "values": {"host_band_gap_eV": 1.15, "stable_charges": [0, -1, -2], "further_charges_may_be_stable": true, "transition_levels": [{"charges": "0/-1", "above_valence_band_eV": null, "below_conduction_band_eV": null}, {"charges": "-1/-2", "above_valence_band_eV": 0.92, "below_conduction_band_eV": 0.23}], "formation_energy_with_fermi_level_at_valence_band_top_eV": {"0": null, "-1": 1.7, "-2": 2.62}, "formation_energy_with_fermi_level_in_mid_gap_eV": 1.12, "growth_for_these_energies": {"favours_the_defect": "most", "chemical_potentials_from_elements_at_0_K_eV": {"Ag": -0.12, "In": -1.18}, "in_equilibrium_with": ["the phases into which the crystal would decompose, in its place", "elemental Te", "solid Ag₂Te from the Materials Project", "solid AgInTe₂ from the Materials Project"]}, "opposite_growth": {"chemical_potentials_from_elements_at_0_K_eV": {"Ag": 0.0, "In": -0.81}, "in_equilibrium_with": ["the phases into which the crystal would decompose, in its place", "elemental Ag", "solid Ag₂Te from the Materials Project", "solid AgInTe₂ from the Materials Project"], "adds_to_formation_energy_eV": 0.24}, "unpaired_electrons": {"0": 2, "-1": 1, "-2": 0}}, "ground_state": {"method": "r²SCAN+rVV10", "program": "our DFT code", "energy_above_hull_meV_per_atom": 34, "magnetic_order": "none"}, "repeats": [{"of": "the study of a defect", "report": ["Where the record gives no value, any figure that this repeat has for it isn't a value either.", "With r²SCAN+rVV10, our DFT code recomputed the charge states that are stable or nearly so, on VASP's structures, with its own PAW files and elemental energies. The conditions of growth, the permittivity and HSE06's shift of the band edges weren't recomputed. Our DFT code's orbitals weren't examined, so VASP's runs decide which states count, and which of them move with a band edge. VASP's values are in brackets. Counting from the valence-band top, it has (0/−1) at 0.15 eV (0.15 eV); (−1/−2) at 0.92 eV (0.92 eV). The defect's formation energy in mid-gap is 1.16 eV (1.12 eV), and its emission peaks at 0.82 eV (0.81 eV). The band is 0.17 eV wide (0.17 eV) at 300 K. The light is that of the transition that was picked from VASP's levels, and its relaxation is 0.10 eV (0.10 eV).", "VASP finds no donor level, and the states that our DFT code repeated give none.", "The light's figures are only for information in both codes.", "The repeat doesn't remove any doubt that the notes give."], "run_times": {"this_calculation": ["Our DFT code, r²SCAN+rVV10 single point, 6 runs (48 atoms, 1 k-point): from 24 s to 77 s (spin-polarised) on 4 vCPUs (Intel Xeon), summing to 5.1 min.", "pydefect, finite-size charge corrections, 4 runs: 1 to 2 s each on 4 vCPUs (AMD EPYC), summing to 7 s.", "Our DFT code, r²SCAN+rVV10 single point with band energies, 3 runs (8 atoms, 80 k-points): from 16 s (bands at 4 k-points) to 20 s (bands at 26 k-points) on 4 vCPUs (Intel Xeon), summing to 56 s.", "Together these used 25 vCPU-minutes."]}}], "notes_on_the_results": {"notes": ["Aligned by the mean electrostatic potential, HSE06's valence-band top lies 0.32 eV below r²SCAN+rVV10's, and its conduction-band bottom 0.19 eV above r²SCAN+rVV10's, whose gap is 0.64 eV with the supercell's settings. These values leave out spin–orbit coupling, which narrows the ground state's gap by 0.05 eV. Unless it is said below, a deep level stays put while those edges move, so its depth changes by that edge's shift.", "At a charge of 0 the hole has a wide orbital made of the band's own states, so that hole's energy is counted from the valence-band top, and moves with it from r²SCAN to HSE06. It isn't clear whether one of its orbitals shifts with a band edge from r²SCAN to HSE06, which leaves its acceptor level (between 0.15 and 0.47 eV above the valence-band top) unsettled.", "At a charge of −2, it has 2 S at 2.49 Å and 2 Te at 2.80 Å, where In had 2 S at 2.50 Å and 2 Te at 2.78 Å. At a charge of −1, with one unpaired electron and 43% of the atoms' spin on two Te and one Ag, it has 2 S at 2.49 Å and 2 Te at 2.78 Å, where In had 2 S at 2.50 Å and 2 Te at 2.78 Å. At a charge of 0, with two unpaired electrons and 41% of the atoms' spin on two Te, one Ag and one S, it has 2 S at 2.47 Å and 2 Te at 2.78 Å, where In had 2 S at 2.50 Å and 2 Te at 2.78 Å.", "These energies put the crystal 34 meV per atom above its competing phases of other formulas, so it is taken as level with them, which narrows the chemical potentials' range or fixes them.", "The following capture's numbers are only for information, and aren't settled, since its level may in truth be shallow. At a charge of −2 the defect can capture a hole from the valence-band top, which frees 0.92 eV. The atoms then move, by 2.0 amu^½ Å in mass-weighted distance, and give 0.10 eV to phonons, so the emission peaks at 0.81 eV. Of that relaxation, 0.06 eV is the correction for the cell's size, mostly for the ions' polarisation beyond it. The motion and its forces are only those within the cell. They relax too little within the cell for the phonons' energy to be told from noise, but by a classical estimate the band is 0.17 eV wide at half its height at 300 K. As it came, that energy is 21 meV, for a Huang–Rhys factor of 4.8, which is only for information. The two states' parabolas cross 1.6 eV up, which is the classical barrier to capture without light. Any error in HSE06's gap passes into these energies.", "At a charge of +2 at least one starting structure didn't settle, or rearranged the whole cell, and is left out. Where Ag has a partly filled d or f shell, its levels are less sure, since r²SCAN misplaces such a shell. That near the conduction-band bottom, and at so high a charge, (−1/−2) may not lie in the gap at all, given the error of the correction for the cell's size.", "These numbers aren't settled, and are only for information. With the Fermi level at the valence-band top, the formation energy came out at 2.07 eV at a charge of +1 and 1.55 eV at 0. Counted from the valence-band top, the runs put the level (0/−1) at 0.15 eV.", "With the Fermi level at the valence-band top, the formation energy is 2.46 eV at a charge of +2. By these runs that charge is never stable, and in a larger cell the defect may not keep it.", "The depth of the level (−1/−2) is nearly all the valence-band top's move to HSE06's and the size correction, so it may in truth be shallow. Each charge's spin was chosen at a k-point that splits degenerate levels, and in PBEsol unless another came close there, so a higher one may be the true one. Only the nearest neighbours are listed, so longer bonds may be left out."], "on_the_method": {"known_error": "This sort of defect wasn't checked systematically, but donors' levels deeper than 0.1 eV were 0.4 eV from measured ones on average, and anion vacancies' 0.6 eV; formation energies were 0.5 eV off for Schottky and Frenkel pairs, nearly all in halides, and a like calculation of neutral oxygen vacancies was 0.8 eV off."}}, "run_times": {"this_property": ["Our DFT code, r²SCAN single point, 2 runs (8 atoms): 7 s (45 k-points) and 15 s (180 k-points) on 4 vCPUs (AMD EPYC).", "Our DFT code, r²SCAN single point with band energies (8 atoms, 5×5×5 k-mesh, bands at 171 k-points): 21 s on 16 vCPUs (AMD EPYC).", "Our DFT code, r²SCAN single point with band energies (8 atoms, 5×5×5 k-mesh, bands at 5 k-points): 23 s on 4 vCPUs (AMD EPYC).", "Our DFT code, HSE06 single point with band energies (8 atoms, 75 k-points, bands at 1 k-point): 2.2 min on 16 vCPUs (AMD EPYC).", "Our DFT code, HSE06 single point (8 atoms, 75 k-points): 1.8 min on 16 vCPUs (AMD EPYC).", "Our DFT code, r²SCAN single point with band energies (8 atoms, 80 k-points, bands at 4 k-points): 12 s on 4 vCPUs (AMD EPYC).", "Our DFT code, r²SCAN DFPT Γ-point phonons, permittivity and Born charges with their ground state (8 atoms, 180 k-points, further k-points of its own for the field's response): 2.6 min on 16 vCPUs (AMD EPYC).", "pydefect, finite-size charge corrections, 28 runs: 2 to 3 s each on 4 vCPUs, summing to 58 s.", "Its runs, timed or not, include those on the perfect crystal, and any on an element, but not those behind its hull of competing phases."]}}